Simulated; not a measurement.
{"formula": "Ca5GeSb2", "space_group": "Pnma", "property": "spin–orbit splittings at the band edges", "method": {"name": "r²SCAN with spin–orbit coupling", "program": "dft", "known_error": "In our tests on 11 semiconductors with no atom heavier than tellurium, r²SCAN's split-off energies were typically 5% under the measured ones (in Carrier and Wei, arXiv:cond-mat/0403409), while its gaps are usually too narrow, and its spin splittings have had only one test against measurement (Sakano et al., arXiv:1205.3005)."}, "notes": ["The bands, and so the gap, were made self-consistent with spin–orbit coupling, with no atom moved.", "The crystal has an inversion, which with time reversal keeps every level twofold, so no band's spins are split.", "The remaining notes are on the crystal's structure and ground state.", "Without spin–orbit coupling, a narrow gap in r²SCAN+rVV10 of a compound of Sb, Te, Hg or Tl can be too wide as well as too narrow."], "values": {"r²SCAN_gap_without_the_coupling_eV": 0.54, "r²SCAN_gap_with_the_coupling_eV": 0.5, "valence_top_at": "Γ", "conduction_bottom_at": "Γ", "valence_spin_splitting_meV": 0, "valence_spin_splitting_coefficient_α_eV_Å": 0, "conduction_spin_splitting_meV": 0, "conduction_spin_splitting_coefficient_α_eV_Å": 0}, "structure": {"cell": {"a": 12.827, "b": 9.362, "c": 7.983}, "sites": [["Ca", "4c", 0.0002, 0.25, 0.052], ["Ca", "4c", 0.1932, 0.25, 0.6569], ["Ca", "4c", 0.2843, 0.25, 0.1801], ["Ca", "8d", 0.0831, 0.5252, 0.3325], ["Ge", "4c", 0.0058, 0.25, 0.4474], ["Sb", "8d", 0.1695, 0.0048, 0.9547]], "relaxed_in": "r²SCAN+rVV10", "starting_structure": "a guess, made by putting other elements into another crystal's structure, and relaxing or resizing it with learned potentials"}, "ground_state": {"method": "r²SCAN+rVV10", "program": "dft", "energy_above_hull_meV_per_atom": 0, "magnetic_order": "none"}, "notes_on_the_results": {"notes": ["Without the coupling, neither edge is a threefold level that lies clear of the other bands, so no split-off energy is given."]}, "run_times": {"this_property": ["r²SCAN single point (32 atoms, 12 k-points): 32 s on 4 vCPUs (AMD EPYC).", "r²SCAN single point (32 atoms, 54 k-points): 26 s on 16 vCPUs (AMD EPYC).", "r²SCAN single point with band energies, 2 runs (32 atoms, 24 k-points): 16 s (bands at 4 k-points) and 49 s (bands at 57 k-points) on 16 vCPUs (AMD EPYC).", "r²SCAN+SOC single point with band energies (32 atoms, 24 k-points, with a search for the band edges over many further k-points): 74 s on 16 vCPUs (AMD EPYC).", "Together these used 46 vCPU-minutes."]}}